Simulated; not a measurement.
{"formula": "VB3", "space_group": "Amm2", "property": "optical response and colour of a metal", "method": {"name": "r²SCAN", "program": "dft", "known_error": "In our tests on 21 metals, its reflectance near 633 nm missed the measured one by 4 percentage points in the median, but by 19 to 28 in copper, TiN and AuAl₂, and in an earlier test by 38 in VN."}, "notes": ["The spectrum is that of independent particles, without local fields or spin–orbit coupling. The free electrons' damping isn't calculated, but taken as 0.1 eV. The transitions between bands are smeared by 0.1 eV, and their lifetimes, which would smooth peaks and dips, are left out.", "A reflectance is a flat surface's at normal incidence, and the colour is that of its mirror reflection in daylight. They and ε are means over polarisations. The film is free-standing and has that mean ε, and the sunlight is AM1.5G. The sphere is far smaller than the wavelength, and a value for a range is a mean over photon energy.", "The lowest plasmon is taken as the first energy at which ε₁ rises through zero with an ε₂ under 2, or under 5 if that zero is sharp."], "caution": "The crystal's structure or ground state is in some doubt; see the notes after the results.", "values": {"unscreened_plasma_energy_of_free_electrons_eV": 4.09, "least_unscreened_plasma_energy_over_polarisations_eV": 3.26, "polarisation_of_plasmon_and_onset": "along c", "lowest_plasmon_eV": null, "interband_onset_eV": null, "reflectance_percent": {"450 nm": 48, "550 nm": 52, "633 nm": 52, "650 nm": 52}, "permittivity_at_633_nm": {"ε1": -0.96, "ε2": 18}, "interband_ε2": {"0.5 eV": 67, "0.75 eV": 53, "1 eV": 45, "1.25 eV": 43, "1.5 eV": 29, "2 eV": 18, "3 eV": 14, "5 eV": 9.0}, "plasmonic_quality_−ε1/ε2_at_633_nm": 0.05, "colour_CIELAB": {"L*": 77, "a*": -1, "b*": 3, "C*": 3}, "sunlight_absorbed_by_an_opaque_piece_percent": 40, "daylight_through_a_10_nm_film_percent": 25, "width_of_hyperbolic_range_eV": 0.0, "absorption_of_a_small_sphere_in_water_um2_per_um3": {"400 to 700 nm": 16, "700 to 1350 nm": 4.6}, "mean_interband_ε2_from_800_to_2500_nm": 47}, "structure": {"cell": {"a": 15.269, "b": 5.171, "c": 3.03}, "sites": [["V", "4c", 0.0981, 0, -0.0002], ["V", "4c", 0.2924, 0, 0], ["B", "4d", 0, 0.1669, 0.4998], ["B", "4e", 0.5, 0.1679, 0.252], ["B", "8f", 0.1966, 0.167, 0.5006], ["B", "8f", 0.3941, 0.1724, 0.5168]], "relaxed_in": "r²SCAN", "starting_structure": "a calculated one from the Open Quantum Materials Database"}, "ground_state": {"method": "r²SCAN", "program": "dft", "energy_above_hull_meV_per_atom": 76, "magnetic_order": "none"}, "notes_on_the_results": {"notes": ["The free electrons' plasma energy is 4.09 eV (3.3 along a, 4.2 along b and 4.7 along c). The plasmon is given for light polarised along c, where the crystal conducts best. That polarisation's ε₁ first rises through zero at 1.95 eV, but with an ε₂ of 12 that is too damped to count as a plasmon. That polarisation has no plasmon up to 24 eV.", "For light polarised along c, the ε₂ of the transitions between bands is already over 1 at 0.3 eV, the lowest energy that is looked at, so no onset is given.", "At 633 nm, by axis, ε is −2.4 + 25i along a, −0.67 + 16i along b and 0.20 + 13i along c. Depending on the polarisation, it reflects 59% along a, 50% along b and 46% along c, a contrast of 13 points.", "The absorption of a small sphere of it in water has no strong, clear peak between 0.5 and 5 eV, but rises to 43 μm² per μm³ by 5 eV. The sphere's plasmon needs ε₁ near −3.5 and a small ε₂.", "From 1.95 eV to 4.22 eV, ε₁ is negative for one polarisation and positive for another, and that is the widest of several such stretches. But to count as hyperbolic it has to be larger in size than ε₂ in both, and no such range is 0.05 eV wide. Within that stretch it comes nearest at 2.80 eV, where ε is −5.1 + 18i along a, 2.8 + 12i along b and 4.1 + 13i along c.", "The remaining notes are on the crystal's structure and ground state.", "Another structure of this formula, one from OQMD in space group C2/m, lies 41 meV per atom below the crystal."]}, "run_times": {"this_property": ["r²SCAN single point with independent-particle optics (16 atoms, 480 k-points, 112 bands, k·p interpolation between the k-points): 2.3 min on 4 vCPUs (AMD EPYC)."]}}